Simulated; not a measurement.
{"formula": "LiFeAlH6", "space_group": "P6_3", "property": "effective masses", "method": {"name": "r²SCAN without spin–orbit coupling or phonons, as the bare bands' conductivity masses, averaged over each edge's carriers at 300 K", "program": "The DFT code and BoltzTraP2 26.3.1"}, "notes": ["A carrier's mass is the harmonic mean over directions.", "The distance to the next band is the least at one k-point, among the states within 0.1 eV of the edge.", "The remaining notes are on the crystal's structure and ground state.", "The gap in r²SCAN is typically 20 to 30% too narrow, by our tests."], "caution": "Some of these results are doubtful; see the notes after them.", "values": {"electron_mass_mₑ": 0.95, "electron_masses_by_direction_mₑ": {"in the ab plane": 0.92, "along c": 1.0}, "electron_density_of_states_mass_mₑ": 1.5, "effective_density_of_conduction_states_at_300_K_per_cm3": 4.6e+19, "conduction_bottom_at": "K", "distance_to_the_next_conduction_band_eV": 0.9, "hole_mass_mₑ": 7.3, "hole_masses_by_direction_mₑ": {"in the ab plane": 6.8, "along c": 8.5}, "hole_density_of_states_mass_mₑ": 9.8, "effective_density_of_valence_states_at_300_K_per_cm3": 7.7e+20, "valence_top_at": "K", "distance_to_the_next_valence_band_eV": 0.0}, "structure": {"cell": {"a": 4.234, "c": 9.007}, "sites": [["Li", "2b", "1/3", "2/3", 0], ["Fe", "2b", "1/3", "2/3", 0.2876], ["Al", "2a", 0, 0, 0.2789], ["H", "6c", 0.0274, 0.6406, 0.181], ["H", "6c", 0.0643, 0.3676, 0.399]], "relaxed_in": "r²SCAN", "starting_structure": "a calculated one from the Open Quantum Materials Database"}, "ground_state": {"method": "r²SCAN", "program": "dft", "energy_above_hull_meV_per_atom": 0, "magnetic_order": "none"}, "notes_on_the_results": {"notes": ["The gap of these bands, 1.77 eV, is well under HSE06's with spin–orbit coupling, 3.50, but HSE06 can overstate the gaps of such compounds, so either may be the nearer."], "on_the_method": {"known_error": "We have no test on bands as narrow as its holes', whose masses depend strongly on the functional, and whose real carriers often hop as small polarons."}}, "run_times": {"this_property": ["r²SCAN single point with band energies, 2 runs (18 atoms, 81 k-points): 6 s (bands at 54 k-points) and 7 s (bands at 76 k-points) on 4 vCPUs (AMD EPYC).", "r²SCAN single point with band energies, 3 runs (18 atoms, 81 k-points): from 5 s (bands at 123 k-points) to 12 s (bands at 320 k-points) on 16 vCPUs (AMD EPYC), summing to 25 s.", "BoltzTraP2, band interpolation and Boltzmann transport (18 atoms, 8 bands, 229 irreducible k-points): 11 s on 4 vCPUs (AMD EPYC).", "Together these used 8.3 vCPU-minutes."]}}